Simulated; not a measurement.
{"formula": "C14H10N4", "space_group": "P2_1/c", "property": "refractive index and optical absorption", "method": {"name": "r²SCAN+rVV10 by independent particles, moved to HSE06's gap, without excitons, local fields, phonons or spin–orbit coupling", "program": "dft", "known_error": "In our tests on three crystals of molecules or rare-gas atoms the refractive index was 6 to 9% too high, partly because their relaxed cells are denser than the measured ones."}, "notes": ["Local fields, which are strong in a molecule or a molecular ion, would lower the index most along its bonds, and can halve the birefringence.", "The onsets rest on HSE06's gap, which is too narrow in such crystals, and leave out excitons, which lower a real edge and so take back much of that error, or reverse it. In our two tests, that gap lay 0.3 and 0.4 eV above the measured edge of absorption.", "The remaining notes are on the crystal's structure and ground state.", "In a crystal of molecules, the gap in r²SCAN+rVV10 was typically 35 to 45% narrower than by G₀W₀ in our tests."], "structure": {"cell": {"a": 8.627, "b": 8.172, "c": 8.087, "beta": 107.78}, "sites": [["C", "4e", 0.0623, 0.0754, 0.1621], ["C", "4e", 0.1008, 0.5921, 0.4343], ["C", "4e", 0.1226, 0.165, 0.3335], ["C", "4e", 0.1655, 0.5185, 0.5959], ["C", "4e", 0.1811, 0.0577, 0.4829], ["C", "4e", 0.3436, 0.5377, 0.6987], ["C", "4e", 0.4349, 0.6331, 0.6099], ["H", "4e", 0.0236, 0.2382, 0.3529], ["H", "4e", 0.1795, 0.6631, 0.3802], ["H", "4e", 0.2222, 0.2489, 0.3352], ["H", "4e", 0.3589, 0.5967, 0.8246], ["H", "4e", 0.4033, 0.0818, 0.2283], ["N", "4e", 0.2275, 0.5283, 0.1012], ["N", "4e", 0.5057, 0.7093, 0.5368]], "relaxed_in": "r²SCAN+rVV10", "starting_structure": "a measured one from the Crystallography Open Database"}, "values": {"refractive_index_at_long_wavelengths": 1.75, "electronic_permittivity": 3.07, "refractive_index_at_589_nm": 1.79, "refractive_index_at_589_nm_by_polarisation": {"along b": 1.71, "at 15° from a": 1.79, "at 32° from c": 1.86}, "birefringence_at_long_wavelengths": 0.13, "birefringence_at_589_nm": 0.145, "abbe_number": 32, "onset_of_direct_absorption_at_1_per_μm_eV": 5.17, "onset_above_band_gap_eV": 0.05, "onset_of_direct_absorption_at_10_per_μm_eV": 5.46, "direct_absorption_at_589_nm_per_μm": 0, "efficiency_of_an_ideal_solar_cell_0.5_μm_thick_by_direct_absorption_percent": 0.0}, "ground_state": {"method": "r²SCAN+rVV10", "program": "dft", "energy_above_hull_meV_per_atom": 277, "magnetic_order": "none"}, "notes_on_the_results": {"notes": ["Every transition is moved up by 0.81 eV, which makes the least direct gap 5.17 eV, as in HSE06. The band gap in HSE06 is 5.12 eV, and without phonons nothing is absorbed between the two.", "The transition across r²SCAN+rVV10's least direct gap, at Γ, is weak: its Kane energy 2|p|²/m is 0.65 eV, as a mean over polarisations. The first transition at that point whose mean Kane energy is 1 eV or more lies 0.45 eV higher.", "Some polarisation reaches 1 per μm at 5.17 eV, and at 5.51 eV all of them do, a spread of 0.34 eV. The first polarisation lies at 16° from c and the last at 46° from a, 77° apart.", "Up to 12 eV, the mean ε₂, smoothed by 0.1 eV, has peaks of 6.9 at 5.9 eV, 1.4 at 7.5 eV and 6.5 at 9.0 eV.", "The remaining notes are on the crystal's structure and ground state.", "Its volume ends 5% smaller than in the measured structure from which it began. The calculation leaves out thermal and zero-point expansion."]}, "run_times": {"this_property": ["HSE06 single point with band energies (56 atoms, 12 k-points, bands at 6 k-points): 12 s on 16 vCPUs (AMD EPYC).", "r²SCAN+rVV10 single point with independent-particle optics (56 atoms, 36 k-points, 219 bands, k·p interpolation between the k-points): 44 s on 16 vCPUs (Intel Xeon).", "r²SCAN+rVV10 single point with independent-particle optics (56 atoms, 36 k-points, 1 k-point for the optics, 84 empty bands): 28 s on 16 vCPUs (Intel Xeon).", "Together these used 22 vCPU-minutes."]}}